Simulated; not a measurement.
{"formula": "Sr2CuAu6Al", "space_group": "C2/m", "property": "Bader charges", "method": {"name": "r²SCAN, with Bader's analysis of the density", "program": "our DFT code", "known_error": "In our tests on over 100 crystals, our DFT code's and VASP's mean charges of an element differed by 0.01 e in the median, and by about 0.3 e at most, in perchlorates, where our DFT code's match a calculation with all the electrons."}, "notes": ["Sites are numbered by element in the order of the structure's list, and are given only where an element's atoms differ by 0.05 e or more.", "A Bader charge is not an oxidation state: in a salt it's usually smaller, and in an alloy it also counts how the atoms share the space.", "Our own script averages the atoms' charges, and gives any maximum of the density on a bond between two like atoms of a non-metal or metalloid to those atoms.", "Electrons between the atoms, as in an electride, count as an atom's unless the density has a maximum there.", "The values leave out spin–orbit coupling."], "values": {"mean_charges_e": {"Sr": 1.5, "Cu": 0.18, "Au": -0.85, "Al": 1.92}, "charges_of_unlike_sites_e": {"Au1": -0.81, "Au2": -0.87}, "mean_basin_volumes_Å3": {"Sr": 19.8, "Cu": 14.4, "Au": 27.7, "Al": 7.2}}, "structure": {"cell": {"a": 12.557, "b": 5.667, "c": 8.558, "beta": 131.62}, "sites": [["Sr", "4i", 0.2594, 0, 0.8098], ["Cu", "2a", 0, 0, 0], ["Au", "4i", 0.248, 0, 0.3682], ["Au", "8j", 0.0121, 0.2461, 0.2667], ["Al", "2d", 0, 0.5, 0.5]], "relaxed_in": "r²SCAN", "starting_structure": "a calculated one from the Alexandria database"}, "ground_state": {"method": "r²SCAN", "program": "our DFT code", "energy_above_hull_meV_per_atom": 73, "magnetic_order": "none"}, "run_times": {"this_property": ["Our DFT code, r²SCAN single point with Bader charges (10 atoms, 384 k-points): 19 s on 16 vCPUs (AMD EPYC)."]}}